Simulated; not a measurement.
{"material": "amorphous AlPO₄ on monolayer MoS₂", "family": "amorphous insulators on monolayer channels", "design": {"channel": "MoS2", "host": "P", "guest": "Al", "share": 0.5, "nitrogen": 0}, "what": "band alignment of amorphous AlPO₄ and monolayer MoS₂, as the mean of 16 stacks", "method": "A stack is periodic, with one perfect trigonal prismatic sheet of 12 formula units between the two faces of a film of the insulator. The film was melted and quenched alone by the learned potential PET-MAD, with every mass set to 25 u, and four hydrogens on each face, which extra anions balance (two H₂O in an oxide). Restraints kept it within 21 Å, the anions apart, and each hydrogen on an anion near its face. That potential, with D3's dispersion, laid the sheet on the film and set the stack's height. Then r²SCAN+rVV10 relaxed its atoms for up to about eight steps at Γ, and r²SCAN at one other k-point lined up the sheet and the film's middle by the potentials at their atoms. The insulator's edges are medians over 6 cells of the glass alone, which PET-MAD quenched and r²SCAN relaxed. They are from PBE0 with 1/ε∞ of exact exchange, in one snapshot of PET-MAD's zero-point and 300 K vibrations. The sheet is cut from the 2H crystal, as r²SCAN+rVV10 relaxes that. Its edges are the free sheet's in HSE06, each moved as spin–orbit coupling moves r²SCAN's. The code is our DFT code, but for the crystal, the spin–orbit shifts and the glass's ε∞, which are VASP's. The optical permittivity is from r²SCAN in VASP.", "check_against_measurements": {"summary": "This method failed its check, against 20 barriers for holes by photoemission on MoS₂ and WS₂ of one or more layers. A change of insulator was 1.31 eV off (root mean square), where 0.5 was allowed and predicting no change gives 1.28. The values were 1.0 eV off, and the worst, one each of TiO₂ and ZnO, 2.5 eV. Three changes of channel on silica were 0.95 eV off, against 0.57. Six conduction edges by internal photoemission were from 0.4 eV too low to 1.4 eV too high. These figures are from before hydrogen was tethered to the anions in the melt. The channel's gap, which the barrier for electrons subtracts, is unchecked, as are the density, the permittivity and the bonds.", "properties": {}}, "caveats": ["The barriers rest on the dipoles of the film's faces, which the potential and the assumed amount of hydrogen set, and the standard errors leave that out. The potential feels no long-range field, and nothing keeps a film unpolarised. So a stack's barriers are for the film's middle, between faces whose own can differ by 2 eV. An insulator that is grown on a sheet may meet it quite differently, and its screening of the sheet's gap isn't included.", "A stack has a gap if r²SCAN gives it over 0.3 eV at its one k-point. The others are averaged in, and the mean is unsound if they are the majority.", "By our own rule, a cell is partly crystallised if its cations' strongest Bragg peak is over half a perfect crystal's. Glassy ones have 0.15 to 0.4 of it, and some lie between.", "The hybrid's gaps of these glasses can miss those of real films by about 2 eV either way. Silica's is 9.9 eV against a measured 8.9 (Afanas'ev and Stesmans, 2000).", "The quick quench leaves defects in some films, such as molecules of water, or silicon with under four anions."], "against_photoemission": "This very pair wasn't compared. In the check's Al₂O₃ on monolayer MoS₂, the insulator's conduction edge over the channel's valence edge is 0.31 eV above one group's measured value, and the barrier for holes is 0.61 eV below one group's measured value. In the check's Al₂O₃ on multilayer MoS₂, the barrier for holes is within 0.1 eV of the median of 2 series of measurements (whose values span 0.0 eV). In the check's Al₀.₅₇Hf₀.₄₃O₁.₇₂ on multilayer MoS₂, the barrier for holes is 0.18 eV below one group's measured value. In the check's Al₀.₇₁Hf₀.₂₉O₁.₆₅ on multilayer MoS₂, the barrier for holes is 0.25 eV below one group's measured value. This design may miss by another amount.", "percent_of_stacks_with_a_gap": 75.0, "channel_gap_ev": 2.088, "values": {"electron_barrier_ev": 3.181, "hole_barrier_ev": 3.795, "insulator_gap_ev": 9.065, "density_g_cm3": 2.137, "optical_permittivity": 2.068}, "standard_errors_of_sampling": {"electron_barrier_ev": 0.197, "hole_barrier_ev": 0.232, "insulator_gap_ev": 0.162, "density_g_cm3": 0.036, "optical_permittivity": 0.029}, "standard_deviation_between_stacks_ev": 0.771, "with_the_glass_edges_from": {"r2scan": {"electron_barrier_ev": 1.995, "hole_barrier_ev": 1.155}, "hse06": {"electron_barrier_ev": 2.229, "hole_barrier_ev": 2.024}, "dielectric_dependent_pbe0_at_rest": {"electron_barrier_ev": 3.352, "hole_barrier_ev": 4.032}}, "partly_crystallised_but_counted_with_the_rest": {"stacks": "0 of 16", "cells_of_the_glass": "0 of 6"}, "estimate_for_four_sheets": {"how": "No such stack was calculated. Four free sheets' edges are placed by the potentials at their outermost sheet's atoms, in the monolayer's line-up. They are from a 6×6 k-mesh, which can widen the gap by about 0.1 eV.", "electron_barrier_ev": 3.189, "hole_barrier_ev": 4.335, "channel_gap_ev": 1.541}, "definitions": "The barrier for holes is the channel's valence edge less the insulator's, and that for electrons is the insulator's conduction edge less the channel's. By our own rule, the glass's valence edge passes over one filled level for every 20 anions, which in oxides usually puts it 0.2 to 0.7 eV under the highest, and with nitrogen can put it further. Its conduction edge passes over up to as many empty levels that are spread over fewer than ten atoms.", "run_times": ["r²SCAN and HSE06 on the channel in our DFT code, 2 runs (3 to 12 atoms): 8 to 30 s each on 16 vCPUs (AMD EPYC, Intel Xeon).", "melt, quench and vibrations of the glass with PET-MAD, 6 runs (114 atoms): 1,860 to 2,666 s each on 4 vCPUs (AMD EPYC, Intel Xeon).", "r²SCAN relaxation of the glass in our DFT code, 6 runs (114 atoms): 264 to 468 s each on 16 vCPUs (AMD EPYC, Intel Xeon).", "levels of the glass in our DFT code, once with HSE06 and twice with dielectric-dependent PBE0, 6 runs (114 atoms): 201 to 422 s each on 16 vCPUs (AMD EPYC).", "melt and quench of the film with PET-MAD, 16 runs (138 atoms): 1,365 to 2,712 s each on 4 vCPUs (AMD EPYC, Intel Xeon).", "relaxation of the sheet on the film with PET-MAD and D3, 16 runs (174 atoms): 286 to 828 s each on 4 vCPUs (AMD EPYC, Intel Xeon).", "r²SCAN+rVV10 relaxation of the stack in our DFT code, 16 runs (174 atoms): 56 to 280 s each on 16 vCPUs (AMD EPYC, Intel Xeon)."]}